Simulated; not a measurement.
{"material": "amorphous SiO₂/largely crystalline HfO₂ with an oxide layer of 50% C and 50% Dy", "family": "dipole layers between amorphous silica and largely crystalline hafnia", "design": {"dopant": "Dy", "codopant": "C", "share": 50}, "added_cations_1e14_per_cm2": {"C": 3.63, "Dy": 3.63}, "method": "Learned potentials made this structure. NEP89 quenched the two films, and PET-MAD relaxed them, and then, with every mass set to 25 u, melted the middle of the stack at 5000 K, held it at 3200 K for 4.5 ps, cooled it to 1400 K in 9 ps and then to 100 K, and relaxed it. r²SCAN in our DFT code at 500 eV (PAW, Γ point, dipole correction) then relaxed it for up to 12 steps, towards 0.12 eV/Å. Atoms tagged 0 stayed where the potentials put them, and those tagged 2 moved as one body. The undoped stacks' and crystalline oxides' values were calculated beforehand in our DFT code, with the same PAW files. A threshold shift is the vacuum step of a blank, which is the same stack with a layer of HfO₂, less this stack's. The learned potential is poor for open 4f shells, so it melted Y in place of Dy, and only the DFT relaxation tells the two apart. There Dy is trivalent, with its 4f electrons held in the core, so their levels are left out of the gap. In trials with C alone, no chain of bonds joined the silica to the hafnia in 12 of 16 cells. The shift of such a cell is that of two separate faces with the oxide between them, and not of a bonded gate stack. About half of the carbon was free CO₂.", "check_against_measurements": "This method missed its check: for six elements, differences between mean shifts were 0.32 V off, where 0.25 was allowed and predicting no change gives 0.44. That supports a large change's direction, and not its size. The other quantities are unchecked. No measured shift was compared for C. Measured with Dy alone, in other stacks: about −0.25 V from a 1 nm cap, of which an unknown share reached the interface (Van Elshocht et al., Journal of Vacuum Science and Technology B 27, 209, 2009).", "limits": "There is no silicon channel, gate metal or fixed charge, and the layer was put at the interface by hand. The potentials have no explicit long-range electrostatics. PET-MAD's energies favour large dipoles more than r²SCAN's do, so it probably exaggerates differences between layers. The slab's free faces can set its gap. The melt's height is fixed by an assumed volume for each oxide, which the added thickness mostly repeats.", "note": "This is one small glass. Its step scatters from glass to glass by 0.6 to 1.2 V, depending on the layer, so only the mean of many is a prediction. A state's shares are as our DFT code divides it among the atoms, and another division would give other shares.", "caution": "Some of these results are doubtful; see the notes after them.", "zero_of_the_shifts": "The blank only adds HfO₂ to HfO₂, which should shift nothing, yet its vacuum step lies 0.26 ± 0.05 V from that of the stack with no layer, for an unknown cause. So the zero of these shifts is unsure by about that much, and those from the blank were mostly more negative than the measured ones.", "threshold_shift_of_all_cells_V": {"mean": -0.302, "standard_error": 0.087, "cells": 124, "mean_from_the_stack_with_no_layer": -0.033}, "r2SCAN": {"vacuum_step_hafnia_less_silica_eV": -1.57, "slab_gap_eV": 2.073, "highest_filled_state_shares": {"O": 0.94, "Si": 0.03, "Hf": 0.0, "C": 0.0, "Dy": 0.03}, "lowest_empty_state_shares": {"O": 0.45, "Si": 0.54, "Hf": 0.0, "C": 0.0, "Dy": 0.01}, "threshold_shift_V": 0.28, "largest_force_left_eV_per_angstrom": 0.106, "dopants": {"C": {"effective_coordination_number": 2.4, "oxygen_bond_angstrom": 1.22, "share_of_its_oxygens_on_Si": 0.0, "share_of_its_oxygens_on_Hf": 0.5}, "Dy": {"effective_coordination_number": 4.48, "oxygen_bond_angstrom": 2.195, "share_of_its_oxygens_on_Si": 0.65, "share_of_its_oxygens_on_Hf": 0.35}}, "Si_O_Si_bridges": 43, "oxygens_on_one_Si": 10, "O_O_bonds": 0}, "structure_from_the_learned_potentials": {"cell_angstrom": [10.5, 10.5, 30.0], "elements": "O O O Si O Si Si Si Si O O O Si O O Si O O Si O Si O O Si O Si O Si O Si O O O O O Si O O Si O Si O O O O O O Si O O O O O O O Si O Si Si Si Si O Si O O O O O Si O O O O Hf O Hf Hf O O O O O O O O O Hf Hf O O O Hf O Hf O O O O Hf O Hf O O O Hf O Hf Hf O O O O Hf Hf Hf O Hf Hf O Hf O O O Hf Hf Hf O O O Hf O Hf O O O O O O O O Hf O O O O O O O C O Dy O C O Dy O O O O Dy O O C O C Dy", "tags": "1010011110010111110000110000100011111101010100100001000111101011010101002212212212222111212111222221221121112122122111121111221212211121211112221111111111111111111111", "positions_angstrom": [[2.175, 7.537, 12.101], [8.64, 5.703, 7.675], [4.545, 9.784, 8.421], [5.654, 4.928, 6.866], [6.681, 10.021, 8.975], [5.435, 0.709, 9.204], [9.939, 4.091, 13.966], [1.419, 8.958, 12.216], [1.668, 4.873, 9.428], [6.353, 4.644, 8.312], [8.553, 8.902, 7.557], [9.054, 4.63, 15.247], [1.719, 0.686, 8.656], [6.204, 4.481, 12.145], [4.426, 6.36, 12.392], [9.6, 8.93, 14.154], [2.817, 5.521, 10.385], [10.264, 2.461, 14.186], [2.967, 1.622, 6.087], [2.766, 3.223, 5.776], [8.082, 9.222, 9.054], [2.188, 3.916, 8.145], [8.387, 8.203, 10.185], [8.918, 1.529, 14.662], [8.873, 7.211, 5.528], [7.969, 4.474, 8.522], [9.904, 9.843, 5.516], [2.728, 4.519, 6.73], [4.258, 1.186, 14.608], [0.227, 0.651, 6.057], [0.451, 7.987, 6.898], [4.494, 1.259, 5.594], [9.201, 4.088, 12.446], [0.193, 8.884, 11.115], [8.415, 4.397, 10.082], [3.415, 8.791, 8.952], [1.529, 1.512, 10.023], [0.108, 9.265, 17.647], [8.563, 2.838, 6.134], [2.341, 10.239, 11.95], [8.208, 5.837, 6.104], [6.422, 1.554, 10.274], [2.876, 1.287, 7.681], [2.818, 2.26, 12.179], [8.455, 3.114, 7.748], [5.592, 3.574, 6.0], [9.739, 6.391, 11.348], [9.53, 8.482, 6.344], [0.432, 0.506, 7.673], [6.58, 5.996, 6.057], [1.726, 0.815, 5.395], [2.077, 9.698, 9.189], [4.114, 5.325, 6.991], [0.811, 6.047, 8.684], [7.326, 1.817, 5.719], [9.418, 7.96, 11.431], [4.074, 0.914, 10.213], [2.743, 1.116, 11.1], [3.366, 6.814, 11.262], [1.43, 6.865, 7.432], [5.236, 5.183, 13.183], [1.761, 5.754, 6.281], [9.688, 4.821, 11.065], [0.537, 4.219, 10.422], [8.563, 4.352, 5.449], [0.674, 8.968, 13.669], [5.712, 1.647, 7.833], [3.952, 7.955, 10.267], [5.797, 2.002, 6.262], [8.743, 8.442, 12.799], [2.737, 7.598, 8.062], [9.898, 2.016, 5.753], [8.194, 3.037, 22.792], [9.667, 10.036, 24.176], [5.868, 1.991, 16.87], [9.669, 3.036, 24.176], [1.83, 8.286, 23.073], [5.518, 0.03, 13.043], [0.463, 4.784, 24.544], [2.943, 6.536, 22.788], [7.618, 10.147, 19.018], [5.664, 6.538, 22.595], [8.522, 1.287, 24.605], [3.271, 4.786, 24.603], [8.192, 6.539, 22.792], [6.741, 7.901, 17.567], [2.776, 10.058, 20.26], [6.259, 1.239, 18.555], [0.462, 8.287, 24.547], [0.403, 3.8, 18.011], [5.663, 10.036, 22.595], [8.915, 9.891, 20.505], [5.403, 6.712, 19.481], [6.079, 4.872, 19.128], [0.417, 3.035, 22.588], [5.711, 1.286, 24.552], [2.945, 3.036, 22.788], [8.523, 8.288, 24.605], [4.417, 3.035, 24.178], [6.027, 5.634, 14.581], [7.08, 1.288, 23.08], [3.27, 1.287, 24.602], [2.227, 1.47, 20.992], [7.394, 1.259, 21.009], [7.082, 4.787, 23.078], [2.818, 8.474, 15.699], [9.016, 3.648, 17.177], [6.057, 8.617, 19.5], [0.414, 10.035, 22.589], [4.508, 4.816, 17.692], [0.415, 6.537, 22.59], [8.524, 4.789, 24.604], [3.532, 6.58, 20.502], [7.078, 8.288, 23.082], [1.832, 4.785, 23.073], [5.629, 2.914, 19.518], [8.304, 2.992, 20.583], [0.359, 6.504, 20.478], [2.212, 9.715, 18.365], [4.414, 10.036, 24.179], [7.295, 8.56, 20.989], [9.21, 7.858, 15.255], [9.93, 1.816, 20.368], [0.82, 3.194, 20.158], [1.831, 1.287, 23.072], [9.668, 6.537, 24.176], [5.485, 9.713, 17.634], [5.712, 4.786, 24.549], [7.686, 1.997, 13.761], [4.415, 6.535, 24.179], [5.666, 3.036, 22.594], [2.492, 4.504, 17.715], [4.221, 8.618, 20.361], [9.84, 4.627, 20.3], [3.27, 8.286, 24.601], [4.476, 0.74, 19.801], [0.462, 1.287, 24.544], [7.181, 4.687, 20.857], [1.894, 8.017, 20.977], [1.766, 4.866, 21.075], [4.029, 2.716, 20.684], [2.942, 10.037, 22.789], [8.191, 10.037, 22.792], [5.71, 8.286, 24.554], [7.942, 2.721, 18.638], [7.446, 5.043, 17.467], [4.35, 4.735, 20.616], [8.823, 1.966, 16.224], [6.124, 8.85, 16.865], [2.686, 3.15, 19.18], [7.564, 6.64, 15.757], [2.172, 6.305, 16.18], [2.481, 7.41, 15.945], [0.86, 4.76, 13.79], [5.094, 3.7, 15.872], [9.222, 10.457, 14.521], [2.125, 6.238, 19.045], [0.535, 10.118, 19.7], [4.197, 4.116, 13.855], [2.266, 3.148, 13.969], [6.158, 8.801, 15.638], [9.654, 7.991, 20.271], [4.895, 0.591, 13.83], [2.861, 3.435, 16.119], [0.872, 9.669, 18.486], [7.213, 2.731, 11.757]]}, "structure_after_r2SCAN": {"cell_angstrom": [10.5, 10.5, 30.0], "elements": "O O O Si O Si Si Si Si O O O Si O O Si O O Si O Si O O Si O Si O Si O Si O O O O O Si O O Si O Si O O O O O O Si O O O O O O O Si O Si Si Si Si O Si O O O O O Si O O O O Hf O Hf Hf O O O O O O O O O Hf Hf O O O Hf O Hf O O O O Hf O Hf O O O Hf O Hf Hf O O O O Hf Hf Hf O Hf Hf O Hf O O O Hf Hf Hf O O O Hf O Hf O O O O O O O O Hf O O O O O O O C O Dy O C O Dy O O O O Dy O O C O C Dy", "tags": "1010011110010111110000110000100011111101010100100001000111101011010101002212212212222111212111222221221121112122122111121111221212211121211112221111111111111111111111", "positions_angstrom": [[2.328, 7.512, 12.09], [8.64, 5.703, 7.675], [4.549, 9.796, 8.338], [5.654, 4.928, 6.866], [6.681, 10.021, 8.975], [5.432, 0.69, 9.173], [10.002, 4.092, 13.892], [1.544, 8.913, 12.221], [1.694, 4.883, 9.416], [6.353, 4.644, 8.312], [8.553, 8.902, 7.557], [9.069, 4.636, 15.129], [1.719, 0.686, 8.656], [6.28, 4.365, 12.162], [4.62, 6.366, 12.207], [9.785, 8.88, 14.201], [2.871, 5.535, 10.329], [10.365, 2.473, 14.132], [2.967, 1.622, 6.087], [2.766, 3.223, 5.776], [8.082, 9.222, 9.054], [2.188, 3.916, 8.145], [8.458, 8.316, 10.249], [9.061, 1.466, 14.578], [8.873, 7.211, 5.528], [7.969, 4.474, 8.522], [9.904, 9.843, 5.516], [2.728, 4.519, 6.73], [3.767, 1.121, 14.677], [0.227, 0.651, 6.057], [0.451, 7.987, 6.898], [4.494, 1.259, 5.594], [9.25, 4.075, 12.402], [0.309, 8.843, 11.141], [8.446, 4.39, 10.067], [3.434, 8.808, 8.899], [1.528, 1.483, 10.041], [0.257, 9.393, 17.331], [8.563, 2.838, 6.134], [2.408, 10.233, 11.957], [8.208, 5.837, 6.104], [6.4, 1.534, 10.261], [2.876, 1.287, 7.681], [2.903, 2.269, 12.13], [8.455, 3.114, 7.748], [5.592, 3.574, 6.0], [9.746, 6.394, 11.319], [9.53, 8.482, 6.344], [0.432, 0.506, 7.673], [6.58, 5.996, 6.057], [1.726, 0.815, 5.395], [2.089, 9.694, 9.167], [4.114, 5.325, 6.991], [0.811, 6.047, 8.684], [7.326, 1.817, 5.719], [9.503, 7.973, 11.455], [4.073, 0.861, 10.167], [2.782, 1.101, 11.084], [3.474, 6.818, 11.173], [1.43, 6.865, 7.432], [5.311, 5.193, 13.092], [1.761, 5.754, 6.281], [9.719, 4.828, 11.035], [0.579, 4.227, 10.422], [8.563, 4.352, 5.449], [0.847, 8.872, 13.694], [5.712, 1.647, 7.833], [4.018, 7.984, 10.194], [5.797, 2.002, 6.262], [8.885, 8.431, 12.857], [2.737, 7.598, 8.062], [9.898, 2.016, 5.753], [8.206, 3.181, 22.586], [9.68, 10.18, 23.971], [5.906, 2.123, 16.603], [9.681, 3.18, 23.971], [1.842, 8.43, 22.868], [5.166, -0.129, 13.307], [0.475, 4.928, 24.339], [2.955, 6.68, 22.583], [7.675, 10.324, 18.825], [5.676, 6.682, 22.389], [8.534, 1.432, 24.4], [3.283, 4.93, 24.397], [8.204, 6.683, 22.587], [6.867, 7.994, 17.512], [2.812, 10.195, 20.06], [6.286, 1.38, 18.295], [0.475, 8.431, 24.342], [0.373, 3.902, 17.852], [5.675, 10.18, 22.39], [8.989, 10.06, 20.264], [5.362, 6.918, 19.313], [6.036, 5.076, 18.968], [0.429, 3.18, 22.383], [5.724, 1.43, 24.346], [2.958, 3.18, 22.583], [8.535, 8.432, 24.4], [4.429, 3.179, 23.973], [6.085, 5.698, 14.475], [7.093, 1.432, 22.875], [3.282, 1.431, 24.396], [2.262, 1.599, 20.79], [7.331, 1.429, 20.815], [7.094, 4.931, 22.873], [3.157, 8.382, 15.453], [9.003, 3.682, 17.014], [6.036, 8.83, 19.376], [0.426, 10.179, 22.384], [4.434, 5.058, 17.566], [0.427, 6.681, 22.384], [8.536, 4.933, 24.399], [3.517, 6.735, 20.325], [7.091, 8.432, 22.876], [1.844, 4.929, 22.868], [5.579, 3.08, 19.206], [8.296, 3.115, 20.393], [0.36, 6.643, 20.264], [2.333, 9.747, 18.16], [4.426, 10.18, 23.974], [7.341, 8.713, 20.782], [9.39, 7.795, 15.285], [9.922, 1.887, 20.247], [0.815, 3.295, 20.005], [1.843, 1.431, 22.867], [9.68, 6.681, 23.971], [5.6, 9.8, 17.407], [5.724, 4.93, 24.344], [7.872, 1.791, 13.576], [4.427, 6.679, 23.974], [5.679, 3.18, 22.389], [2.429, 4.663, 17.556], [4.224, 8.76, 20.3], [9.838, 4.722, 20.129], [3.282, 8.43, 24.395], [4.526, 0.82, 19.559], [0.475, 1.431, 24.339], [7.173, 4.811, 20.648], [1.885, 8.146, 20.782], [1.768, 5.006, 20.875], [4.063, 2.869, 20.459], [2.954, 10.181, 22.584], [8.203, 10.181, 22.587], [5.723, 8.43, 24.348], [7.963, 2.748, 18.468], [7.39, 5.079, 17.305], [4.358, 4.88, 20.442], [8.866, 1.975, 16.109], [6.289, 8.898, 16.738], [2.668, 3.311, 19.021], [7.63, 6.697, 15.653], [2.0, 6.461, 16.044], [2.564, 7.446, 15.75], [0.908, 4.785, 13.724], [5.108, 3.933, 15.811], [9.485, 10.42, 14.568], [2.087, 6.395, 18.868], [0.601, 10.27, 19.394], [4.195, 4.232, 13.796], [2.315, 3.164, 13.914], [6.381, 8.788, 15.512], [9.697, 8.156, 20.027], [4.469, 0.484, 13.986], [2.892, 3.574, 16.027], [0.99, 9.77, 18.208], [7.326, 2.664, 11.684]]}, "notes_on_the_results": {"known_limit": "Where our DFT code holds a lanthanide's 4f shell in the core, it uses pslibrary's PAW files with an added f projector. That projector was set by agreement with VASP, so a repeat in VASP isn't wholly independent. "}, "run_times": ["melt and quench of 2 cells with the learned potential PET-MAD, 64 runs (166 atoms): 3,417 to 6,874 s each on 4 vCPUs (AMD EPYC, Intel Xeon).", "r²SCAN relaxation in our DFT code, 124 runs (166 atoms): 164 to 922 s each on 16 vCPUs (AMD EPYC, Intel Xeon).", "HSE06 single point in our DFT code, 4 runs (166 atoms): 474 to 797 s each on 16 vCPUs (AMD EPYC, Intel Xeon)."]}